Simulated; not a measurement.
{"formula": "ZrTe3", "space_group": "P2_1/m", "property": "surface energy and work function", "of": {"face": "(1 0 1)", "termination": "Te, with Zr at 2.13 Å, Te at 2.25 Å, Te at 3.44 Å and Te at 4.79 Å beneath it as cut"}, "method": {"name": "r²SCAN+rVV10 on a slab", "program": "dft", "known_error": "In our r²SCAN tests, work functions were 0.2 eV too low on average and up to 0.7 (37 faces of 16 crystals), and five elements' mean surface energies within 21% of measurement; compounds' are untested."}, "notes": ["The surface stress is rough: in our test on one face of a metal, it went from 0.8 to 1.9 N/m with the mesh and the thickness.", "Layers, chains or molecules can stay where the learned potential left them, with forces under the limit, so the outer atoms' moves are unsure.", "The cut isn't flat, but goes round some atoms.", "The cut breaks 4.1 Te–Te (3.08 Å) and 4.1 Zr–Te (3.17 Å) bonds per nm², for the two new faces together.", "The slab is bare and stoichiometric. A learned potential (PET-OMat) chose its cut and starting positions, from which r²SCAN+rVV10 relaxed it. A reconstruction may have been missed, and no other thickness was tried.", "The values leave out spin–orbit coupling."], "structure": {"cell": {"a": 5.902, "b": 3.943, "c": 10.242, "beta": 97.89}, "sites": [["Zr", "2e", 0.2103, 0.25, 0.3332], ["Te", "2e", 0.0707, 0.25, 0.83], ["Te", "2e", 0.5941, 0.25, 0.8365], ["Te", "2e", 0.7364, 0.25, 0.4466]], "relaxed_in": "r²SCAN+rVV10", "starting_structure": "a measured one from the Crystallography Open Database", "slab": {"atoms": 24, "thickness_A": 14.4, "surface_cell": {"a": 3.94, "b": 12.5, "gamma": 90.0}}}, "values": {"surface_energy_J_per_m2": 0.38, "work_function_eV": 4.56, "tensile_surface_stress_averaged_over_directions_N_per_m": -0.1, "outer_atoms_move_out_from_slab_middle_A": {"Te": -0.16}}, "ground_state": {"method": "r²SCAN+rVV10", "program": "dft", "energy_above_hull_meV_per_atom": 0, "magnetic_order": "none"}, "notes_on_the_results": {"notes": ["Another cut of this face gives 0.33 J/m²."]}, "run_times": {"this_property": ["The learned potential PET-OMat, first guess at the structure, which DFT may not use (8 atoms): 9 s on 4 vCPUs (Intel Xeon).", "The learned potential PET-OMat, screening and relaxations of candidate slabs, 3 runs (at most 112 atoms): from 26 s (1 face) to 4.4 min (14 faces) on 16 vCPUs, summing to 5.4 min.", "r²SCAN+rVV10 relaxation in a fixed cell, 4 runs (cell with vacuum): from 49 s (16 atoms, 70 k-points, 4 steps) to 6.1 min (24 atoms, 30 k-points, 5 steps) on 16 vCPUs, summing to 18 min.", "r²SCAN+rVV10 single point, 7 runs: from 28 s (8 atoms, 980 k-points) to 1.8 min (24 atoms, 70 k-points, cell with vacuum) on 16 vCPUs, summing to 6.8 min.", "Together these used 8.1 vCPU-hours.", "These runs were for 4 cuts of its faces together."]}}